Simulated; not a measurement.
{"formula": "AgBO2", "space_group": "Cc", "property": "orbital make-up of the electronic states", "method": {"name": "r²SCAN, with Löwdin's projections of the states", "program": "our DFT code", "known_error": "In our tests on 61 crystals, our DFT code and VASP agreed within 0.05 eV on a centre and 1 point on a share nine times in ten, but another choice of orbitals often changes a share by 10 to 60% of itself, and typically moves a centre by 0.1 eV, or by 0.3 for an early metal's d and 0.7 for a metal's p."}, "notes": ["Our DFT code projects the states on free atoms' orbitals, made orthogonal by Löwdin's method, and our own script averages over energy, so counts and shares are approximate.", "A shell's centre is the mean energy of the middle 80% of its filled states, over all its element's atoms, and its marks are the means around their 10% and 90% points. Its count includes its share of the bonds, so a formally empty shell has one too.", "What a shell has below the lowest energy that is counted, as in the 2s bands of N, O and F, is left out, so its count can be short.", "Energies are from the valence-band top, and states are counted down to −12 eV. A shell may have gaps between its marks, so its centre is a mean and needn't be a level. Weight in a distant band can pull a mark far out, and the centre too.", "The shares of the highest filled and the lowest empty state are means over any states that are degenerate with them. Those within 0.3 eV can differ, since a flatter band nearby can outweigh that state.", "The remaining notes are on the crystal's structure and ground state.", "r²SCAN puts Cu's and Ag's filled d levels too high, so such a compound's gap is typically 0.8 to 1.5 eV too narrow, and can close."], "caution": "Some of these results are doubtful; see the notes after them.", "structure": {"cell": {"a": 4.271, "b": 12.303, "c": 4.412, "beta": 99.61}, "sites": [["Ag", "4a", 0, 0.2404, 0], ["B", "4a", 0.1449, 0.0494, 0.6109], ["O", "4a", 0.0839, 0.0366, 0.293], ["O", "4a", 0.2608, 0.1448, 0.7309]], "relaxed_in": "r²SCAN", "starting_structure": "a calculated one from the Open Quantum Materials Database"}, "values": {"filled_shells": {"Ag 4d": {"electrons_per_atom": 9.8, "centre_eV": -3.02, "lower_mark_eV": -4.7, "upper_mark_eV": -1.6}, "B 2p": {"electrons_per_atom": 1.1, "centre_eV": -6.75, "lower_mark_eV": -9.4, "upper_mark_eV": -3.6}, "O 2p": {"electrons_per_atom": 5.0, "centre_eV": -4.95, "lower_mark_eV": -8.9, "upper_mark_eV": -2.0}}, "shares_within_0.3_eV_of_the_valence_band_top_percent": {"Ag 4d": 57, "O 2p": 35, "B 2p": 2, "the rest": 5}, "shares_within_0.3_eV_of_the_conduction_band_bottom_percent": {"Ag 4d": 18, "O 2p": 11, "B 2p": 1, "the rest": 70}, "shares_of_the_highest_filled_state_percent": {"Ag 4d": 57, "O 2p": 38, "B 2p": 1, "the rest": 4}, "shares_of_the_lowest_empty_state_percent": {"Ag 4d": 19, "O 2p": 10, "the rest": 71}}, "ground_state": {"method": "r²SCAN", "program": "our DFT code", "energy_above_hull_meV_per_atom": 63, "magnetic_order": "none"}, "notes_on_the_results": {"notes": ["The rest of the states lies in shells that aren't named, such as most elements' outer s, or in no orbital, as between the atoms. At the conduction-band bottom it is so large that the named shells are a poor description. Most metals' empty p shells aren't projected on, so their neighbours' counts and shares take in part of that weight.", "The remaining notes are on the crystal's structure and ground state.", "Another structure of this formula, one from the Materials Project in space group Pbcn, lies 63 meV per atom below the crystal."]}, "run_times": {"this_property": ["Our DFT code, r²SCAN single point with density of states (8 atoms, 294 k-points, 2,548-point k-mesh for the density of states): 33 s on 16 vCPUs (AMD EPYC)."]}}